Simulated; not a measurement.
{"formula": "BaAg2SnSe3S", "space_group": "P1", "property": "piezoelectric response", "method": {"name": "r²SCAN+rVV10, from the Berry phases and stresses of strained cells, the Born charges and the vibrations at Γ, at 0 K, with the response to a field in r²SCAN", "program": "dft", "known_error": "In our tests of r²SCAN on three crystals like wurtzite, d₃₃ was 2 to 20% from the measured one, and a soft crystal's coefficients, or those whose electrons' and atoms' parts largely cancel, can be much further off."}, "notes": ["The coefficients are the independent ones of one domain, in Voigt's notation, with x along a and y in the plane of a and b. e is for a held strain, and d for a free crystal. Both change sign in the inverted crystal.", "The values leave out spin–orbit coupling.", "The remaining notes are on the crystal's structure and ground state.", "r²SCAN+rVV10 puts Cu's and Ag's filled d levels too high, so such a compound's gap is typically 0.6 to 1.1 eV too narrow, and can close."], "structure": {"cell": {"a": 6.548, "b": 6.554, "c": 6.588, "alpha": 114.93, "beta": 111.56, "gamma": 101.66}, "sites": [["Ag", "1a", 0, 0, 0], ["Ag", "1a", 0.3433, 0.345, 0.9649], ["Ba", "1a", 0.679, 0.1716, 0.4743], ["Sn", "1a", 0.172, 0.6846, 0.4747], ["Se", "1a", 0.2008, 0.7072, 0.8784], ["Se", "1a", 0.5437, 0.6413, 0.4636], ["Se", "1a", 0.8009, 0.3023, 0.0711], ["S", "1a", 0.156, 0.0539, 0.4882]], "relaxed_in": "r²SCAN+rVV10", "starting_structure": "a calculated one from the Open Quantum Materials Database"}, "values": {"largest_longitudinal_e_C_per_m2": 0.24, "largest_longitudinal_d_pC_per_N": 7.7, "largest_shear_d_pC_per_N": 13.1, "size_of_hydrostatic_d_pC_per_N": 2.5, "largest_longitudinal_g_mV_m_per_N": 70.0, "largest_thickness_coupling_k2_percent": 1.0, "largest_shear_thickness_coupling_k2_percent": 1.4, "largest_clamped_film_e31f_C_per_m2": 0.24, "largest_harvesting_figure_GPa": 0.57, "e_C_per_m2": {"e11": 0.23, "e12": -0.04, "e13": -0.06, "e14": -0.01, "e15": -0.05, "e16": 0.04, "e21": 0.08, "e22": 0.12, "e23": -0.03, "e24": 0.0, "e25": 0.02, "e26": -0.1, "e31": 0.08, "e32": -0.05, "e33": 0.09, "e34": -0.07, "e35": -0.02, "e36": 0.0}, "d_pC_per_N": {"d11": 7.3, "d12": -2.8, "d13": -3.0, "d14": 1.0, "d15": -3.5, "d16": 4.9, "d21": 0.7, "d22": 2.3, "d23": -1.5, "d24": -1.4, "d25": 3.0, "d26": -6.0, "d31": 1.9, "d32": -2.4, "d33": 1.8, "d34": -5.5, "d35": 0.1, "d36": -0.8}}, "ground_state": {"method": "r²SCAN+rVV10", "program": "dft", "energy_above_hull_meV_per_atom": 4, "magnetic_order": "none"}, "notes_on_the_results": {"notes": ["Elastic constants, with the atoms free and no field: C₁₁ = 56.6, C₁₂ = 29.1, C₁₃ = 31.2, C₂₂ = 56.1, C₂₃ = 28.9, C₃₃ = 73.7, C₄₄ = 15.3, C₅₅ = 15.6 and C₆₆ = 17.2 GPa, among others.", "The longitudinal e is largest in size along (x, y, z) = (0.99, 0.14, 0.00), at +0.24 C/m². Of that, −0.23 comes from the electrons with the atoms held, and +0.47 from the atoms' shifts.", "A plate's most nearly longitudinal thickness vibration has a coupling k² of up to 1.0%, with the plate's normal along (x, y, z) = (0.97, 0.25, 0.04). Along it, the static permittivity with the cell held is 12.1, and the stiffness against stretching is 50 GPa. A shear thickness vibration's k² is up to 1.4%, with the normal along (x, y, z) = (0.81, 0.38, 0.45). Its motion is along (x, y, z) = (−0.64, 0.30, 0.71), with an e of 0.16 C/m² in size and a stiffness at zero field of 16.1 GPa. The static permittivity along that normal is 12.5.", "In a film that its substrate holds in the plane, the transverse coefficient e₃₁,f, which is the charge on its faces for a stretch in the plane, is up to 0.24 C/m² in size, with the film's normal along (x, y, z) = (0.45, 0.70, 0.55). With that normal, e₃₁,f is +0.24 C/m² for a stretch along (x, y, z) = (0.88, −0.46, −0.15), against +0.07 for one across that. Of the +0.24, −0.17 comes from the electrons with the atoms held, and +0.41 from the atoms' shifts. The harvesting figure e₃₁,f²/ε is up to 0.57 GPa, with the normal along (x, y, z) = (0.46, 0.75, 0.48), where the film's relative permittivity is 11.2.", "In size, the largest longitudinal d is 7.7 pC/N, along (x, y, z) = (0.99, 0.14, −0.04). The largest voltage coefficient g of a plate with electrodes on its faces, which is d over the free crystal's permittivity, both along its normal, is 70.0 mV m/N, along (x, y, z) = (0.98, 0.18, −0.07). The largest shear coefficient of any cut is 13.1 pC/N in size, with the field along (x, y, z) = (0.90, −0.43, 0.10), and the shear in a plane that contains the field. The hydrostatic coefficient, which is the polarisation that an equal pressure on all sides gives, is 2.5 pC/N in size."]}, "run_times": {"this_property": ["r²SCAN+rVV10 finite-difference Γ-point phonons with their ground state (8 atoms, 6×6×6 k-mesh): 6.7 min on 16 vCPUs (AMD EPYC).", "r²SCAN DFPT permittivity and Born charges with their ground state (8 atoms, 6×6×6 k-mesh, further k-points of its own for the field's response): 2.2 min on 16 vCPUs (AMD EPYC).", "r²SCAN+rVV10 single point with Berry-phase polarisation, 13 runs (8 atoms, 7×7×7 k-mesh): 20 to 28 s each on 16 vCPUs (AMD EPYC), summing to 5.2 min.", "Together these used 3.8 vCPU-hours."]}}